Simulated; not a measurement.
{"formula": "MnRh2Te4", "space_group": "Fd-3m", "property": "refractive index and optical absorption", "method": {"name": "r²SCAN+rVV10 by independent particles, moved to HSE06's gap, without excitons, local fields, phonons or spin–orbit coupling", "program": "dft", "known_error": "In our test on PbTe, whose gap spin–orbit coupling nearly closes, this method falsely made it a solar cell of 28% efficiency."}, "notes": ["In a magnet one shift for all transitions is crude, and those within an ion's own shell, which colour many such crystals, are missing. If p, d or f levels of Te form a band edge, spin–orbit coupling mixes them, which can brighten a weak or forbidden transition, though not one that parity forbids.", "Spin–orbit coupling, which is left out, may change the gap and this spectrum.", "HSE06 can hold up moments and open a false gap in a compound that is really a metal, as many with one d electron or a mixed valence are.", "The onsets share the error of HSE06's gap. In our tests on 44 magnetic insulators of 3d metals, HSE06 missed the measured gap, mostly an edge of absorption, by 0.7 eV on average, and was usually too wide.", "Coordinates of k are in the reciprocal axes of the conventional cell.", "The remaining notes are on the crystal's structure and ground state.", "Without a U, the gap in r²SCAN+rVV10 of a compound with moments on an open d shell can be several times too narrow.", "With spin–orbit coupling a gap in r²SCAN+rVV10 is usually too narrow, so it needn't be nearer the real one than the gap without.", "r²SCAN+rVV10 can choose the wrong magnetic order, or give one to a crystal that really has none."], "caution": "Some of these results are doubtful; see the notes after them.", "structure": {"origin_choice": 2, "cell": {"a": 11.204}, "sites": [["Mn", "8a", 0.125, 0.125, 0.125], ["Rh", "16d", 0.5, 0.5, 0.5], ["Te", "32e", 0.2634, 0.2634, 0.2634]], "relaxed_in": "r²SCAN+rVV10", "starting_structure": "a calculated one from the Alexandria database"}, "values": {"refractive_index_at_long_wavelengths": 4.11, "electronic_permittivity": 16.9, "refractive_index_at_589_nm": 4.77, "abbe_number": null, "onset_of_direct_absorption_at_1_per_μm_eV": 1.18, "onset_above_band_gap_eV": 0.49, "onset_of_direct_absorption_at_10_per_μm_eV": 1.28, "direct_absorption_at_589_nm_per_μm": 80, "efficiency_of_an_ideal_solar_cell_0.5_μm_thick_by_direct_absorption_percent": 15.2}, "ground_state": {"method": "r²SCAN+rVV10", "program": "dft", "energy_above_hull_meV_per_atom": 43, "magnetic_order": "antiferromagnetic"}, "notes_on_the_results": {"notes": ["Spin–orbit coupling takes much of r²SCAN+rVV10's gap, so this spectrum, which lacks it, may be far from the real one.", "Every transition is moved up by 0.56 eV, which makes the least direct gap 1.18 eV, as in HSE06. The band gap in HSE06 is 0.69 eV, and without phonons nothing is absorbed between the two.", "The transition across r²SCAN+rVV10's least direct gap, at a point near k = (1, 0.12, 0), is weak: its Kane energy 2|p|²/m is 0.28 eV, as a mean over polarisations. The first transition at that point whose mean Kane energy is 1 eV or more lies 0.80 eV higher. But absorption is strong just above that gap, so the transition across the least direct gap doesn't describe the edge.", "Up to 8 eV, the mean ε₂, smoothed by 0.1 eV, has peaks of 26 at 2.1 eV, 20 at 2.5 eV and 7.3 at 6.2 eV.", "Light of 589 nm lies above the direct gap, so the index there is the real part of a complex one, which we haven't tested and which can change fast with the wavelength. The index doesn't rise from 656 nm to 486, where it is 5.01 and 3.69, so it has no Abbe number.", "Sunlight (AM1.5G) offers 60.9 mA/cm² above the band gap of 0.69 eV, of which a film 500 nm thick on a mirror, with no reflection at its front, absorbs 40.8 by direct transitions. With only the radiative loss of a perfect absorber with that gap, a film's efficiency would be 15.2%. With so indirect a gap a real film also absorbs with a phonon's help, as silicon does, and could be far more efficient."]}, "run_times": {"this_property": ["HSE06 single point with band energies, 2 runs (14 atoms, 3×3×3 k-mesh, bands at 6 k-points, spin-polarised): 1.8 to 2.0 min each on 16 vCPUs (Intel Xeon).", "PBEsol+U single point, 2 runs (14 atoms, 2×2×2 k-mesh, spin-polarised): 6 to 7 s each on 4 vCPUs (Intel Xeon).", "PBEsol+U search for the lowest filling of the orbitals (14 atoms, 2×2×2 k-mesh, spin-polarised, light settings): 8 s on 4 vCPUs (Intel Xeon).", "r²SCAN+rVV10 single point with independent-particle optics (14 atoms, 5×5×5 k-mesh, 208 bands, k·p interpolation between the k-points, spin-polarised): 3.5 min on 4 vCPUs (Intel Xeon).", "r²SCAN+rVV10 single point with independent-particle optics (14 atoms, 5×5×5 k-mesh, 1 k-point for the optics, 52 empty bands, spin-polarised): 2.3 min on 4 vCPUs (Intel Xeon).", "Together these used 86 vCPU-minutes."]}}